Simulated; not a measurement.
{"film": "amorphous As₂Se₃", "guest": "W", "charge": "0", "method": "Plane-wave PAW DFT in our DFT code, at Γ, in fixed periodic cells with one added atom of the guest. Many starts were proposed by a learned potential, and r²SCAN found every structure here, with a cutoff of 330 eV, coarse grids and a held total spin. Energies are single points at those structures, with a free spin and the program's search for lower electronic states, in r²SCAN, r²SCAN+rVV10 and PBEsol at 570 eV, and in HSE06 and DD-PBE0 at 510 eV. (The cutoffs are smooth, and the program's warnings quote their upper ends, 10% higher.) Another method may prefer another site, spin or path than r²SCAN's. DD-PBE0 is PBE0 with 1/ε∞ of exact exchange, here 0.13. A full shell with a wide gap was tested for a magnetic state only in r²SCAN. There is no spin–orbit coupling, and no thermal or zero-point term. A cell's highest filled and lowest empty Kohn–Sham levels are given where they lie at the guest, shifted for its images, which can put them outside the gap.", "cells": "The film is modelled by 6 periodic cells, with no surface, which were chosen from 10 for a low energy and a wide gap. First a learned NEP potential quenched them from the melt at a median rate of about 0.5 K/ps under 0.3 GPa, and the learned PET-MAD-S 1.6 annealed those. r²SCAN, in an earlier build of our DFT code, then aged each by keeping whichever of over 100 local disturbances lowered it, and r²SCAN+rVV10 relaxed it to zero stress. This record uses 2 of them.", "check_against_measurements": "This film and charge haven't been checked. In the method's main check, which it missed, singly charged ions' barriers in SiO₂ and As₂Se₃ were about a quarter too low. Six looser comparisons were from 56% too low to 31% too high, and four disputed or doubtful measurements were missed by factors of 2 to 9.", "known_errors": "Cells' barriers scatter by a median 21% of their mean. A missed chain leaves a barrier too high, and a missed site too low. Searched twice as hard from another seed, 11 barriers under 2.8 eV moved by a mean of 7% (37% at worst). Higher ones are usually too high: 11 moved by a mean of 12% (39% at worst), mostly downwards. The RPA, at r²SCAN's structures, differed from 113 full shells' barriers by a mean of 4%, and VASP's r²SCAN from 14 barriers by 1%. In cells four times as large, 9 barriers at charge +1 moved by a mean of 1.4%, and 3 other saddles weren't found again. Real films have rarer and deeper traps, and other defects, than a few small cells do.", "film_alone": {"atoms_in_a_cell": {"As": 42, "Se": 63}, "density_g_per_cm3": 4.47, "r²SCAN_permittivity_at_Γ_as_a_median_of_three_cells": {"static": 10.57, "optical": 7.47}, "gap_at_Γ_eV": {"r²SCAN": 1.52, "r²SCAN+rVV10": 1.5, "PBEsol": 1.23, "HSE06": 2.0, "DD-PBE0": 2.0}, "flaws_summed_over_these_cells": {"As with 4 bonds": 1, "Se with 3 bonds": 2, "Se with 1 bonds": 1}}, "definitions": "A cell's barrier is the highest top on the lowest chain of hops found that takes the guest from its lowest site to a site at least 10 Å away, and counts from the lowest site. The search, in r²SCAN, pulled the guest from the low sites in many directions, ran elastic bands between some of them, converged the saddles that mattered, and relaxed to both sides of each. The other methods were run only at the first site and r²SCAN's one or two highest tops, so they can miss their own highest. It's that atom's own barrier, with no field and no other defect. The charge is the whole cell's, and the barrier has no correction for its images. The film's strain energy is that of its atoms as they stand, with the guest taken away, over the untouched film. Its lasting change compares the last site with the first, each emptied and relaxed. Two of the film's atoms count as bonded up to 0.33 Å over their covalent radii's sum, unless both are Si, Ge, B or P and they share two or more N, O or C neighbours. A bond is listed as broken or made only if their distance also changes by over 0.5 Å, and a metal's contacts with metals, Si or Ge aren't listed.", "this_charge's_mean_energy_over_the_stablest_at_mid-gap_eV": {"r²SCAN": 0.0, "HSE06": 0.0}, "mean_barrier_eV": {"r²SCAN": 3.07, "r²SCAN+rVV10": 3.03, "PBEsol": 2.32, "HSE06": 3.08, "DD-PBE0": 2.94}, "methods_spread_percent_of_r²SCAN's": 25, "methods_agree_on_the_cells'_order": true, "rates": {"about": "log₁₀ of the rate a second of such a move, from each method's mean barrier, with an assumed prefactor of 10¹³ a second, no field, and the film and the charge unchanged. An error of 0.2 eV is 1.5 powers of ten at 400 °C.", "100 °C": {"r²SCAN": -28.5, "r²SCAN+rVV10": -27.9, "PBEsol": -18.3, "HSE06": -28.6, "DD-PBE0": -26.7, "r²SCAN's_slowest_and_fastest_cells": [-30.0, -26.8]}, "400 °C": {"r²SCAN": -10.0, "r²SCAN+rVV10": -9.7, "PBEsol": -4.4, "HSE06": -10.1, "DD-PBE0": -9.0, "r²SCAN's_slowest_and_fastest_cells": [-10.9, -9.1]}}, "by_cell": {"cell 1": {"search": "598 pulls (239 of them drawing together atoms of the film that had lost a bond) and 23 bands met 544 sites and 30 converged saddles, in 41,701 force calls, of which the last 8,649 gained little or nothing. It had gone on from a lower site that was found after it first ended.", "barrier_eV": {"r²SCAN": 3.19, "r²SCAN+rVV10": 3.16, "PBEsol": 2.48, "HSE06": 3.27, "DD-PBE0": 3.1}, "r²SCAN": {"lowest_site": {"film's_bonds_changed": {"broken": {"As–Se": 2, "Se–Se": 1}}, "neighbours_Å": "Se 2.35, Se 2.45, Se 2.48, Se 2.49, As 2.59, As 2.64", "guest's_Bader_charge_e": 1.31, "cell's_moment_μB": 0, "lowest_empty_level": {"over_the_film's_valence_edge_eV": 1.39, "share_on_the_guest": 0.36}, "film's_strain_energy_eV": 3.71, "atoms_within_3.6_Å_of_the_guest_xyz": "Se -1.34 1.54 -1.17; Se 1.83 -0.81 -1.41; Se -1.75 -1.00 1.44; Se 1.43 0.26 2.03; As -0.11 -2.14 -1.46; As 1.92 1.80 0.26; As -3.18 0.22 -0.06"}, "highest_top": {"distance_from_the_lowest_site_Å": 7.9, "film's_bonds_changed_since_then": {"broken": {"As–Se": 9, "Se–Se": 1}, "made": {"As–Se": 7, "As–As": 1, "Se–Se": 1}}, "neighbours_Å": "Se 2.31, Se 2.42, Se 2.50, Se 2.54, Se 2.66, Se 2.74", "guest's_Bader_charge_e": 1.39, "cell's_moment_μB": 0, "lowest_empty_level": {"over_the_film's_valence_edge_eV": 0.82, "share_on_the_guest": 0.27}, "film's_strain_energy_eV": 6.43, "atoms_within_3.6_Å_of_the_guest_xyz": "Se -0.94 -2.04 0.55; Se -1.86 1.54 -0.11; Se 1.04 0.55 2.21; Se -0.14 -0.36 -2.51; Se 2.49 -0.66 -0.68; Se 1.23 2.44 -0.05"}, "hops": [{"top_eV": 1.82, "neighbours_at_the_top_Å": "Se 2.32, Se 2.50, As 2.51, Se 2.55, Se 2.64, Se 2.73, As 3.00, As 3.10", "next_site_eV": 0.92, "neighbours_there_Å": "Se 2.43, Se 2.45, Se 2.45, Se 2.60, Se 2.60, As 2.65, As 2.77", "guest_moves_Å": 3.4, "film's_largest_move_Å": 3.4, "lesser_sites_passed": 7}, {"top_eV": 2.74, "top_is": "the highest point of a pull or a band, as no saddle converged", "neighbours_at_the_top_Å": "Se 2.38, Se 2.45, Se 2.49, As 2.62, Se 2.64, As 2.91", "next_site_eV": 1.06, "neighbours_there_Å": "Se 2.24, Se 2.46, Se 2.52, Se 2.62, As 2.66, As 2.69", "guest_moves_Å": 1.4, "film's_largest_move_Å": 2.3}, {"top_eV": 2.48, "top_is": "the highest point of a pull or a band, as no saddle converged", "neighbours_at_the_top_Å": "Se 2.30, Se 2.38, Se 2.48, Se 2.55, As 2.65, Se 2.95", "next_site_eV": 1.74, "neighbours_there_Å": "Se 2.42, Se 2.44, Se 2.53, Se 2.56, Se 2.60, As 2.65, As 2.70", "guest_moves_Å": 1.8, "film's_largest_move_Å": 3.1, "lesser_sites_passed": 2}, {"top_eV": 3.06, "neighbours_at_the_top_Å": "Se 2.27, Se 2.49, Se 2.54, Se 2.54, Se 2.72, Se 2.90, Se 2.98", "next_site_eV": 2.3, "neighbours_there_Å": "Se 2.25, Se 2.42, Se 2.51, Se 2.53, Se 2.70, Se 2.80", "guest_moves_Å": 2.6, "film's_largest_move_Å": 2.6, "lesser_sites_passed": 2}, {"top_eV": 3.19, "top_is": "the highest point of a pull or a band, as no saddle converged", "neighbours_at_the_top_Å": "Se 2.31, Se 2.42, Se 2.50, Se 2.54, Se 2.66, Se 2.74", "next_site_eV": 1.98, "neighbours_there_Å": "Se 2.24, Se 2.55, Se 2.57, Se 2.58, Se 2.59, Se 2.72", "guest_moves_Å": 1.1, "film's_largest_move_Å": 2.3, "lesser_sites_passed": 1}, {"top_eV": 2.71, "top_is": "the highest point of a pull or a band, as no saddle converged", "neighbours_at_the_top_Å": "Se 2.24, Se 2.57, Se 2.59, Se 2.59, Se 2.60, Se 2.66, Se 3.42", "next_site_eV": 2.25, "neighbours_there_Å": "Se 2.23, Se 2.30, Se 2.33, Se 2.45", "guest_moves_Å": 2.2, "film's_largest_move_Å": 2.2, "lesser_sites_passed": 3}], "film's_bonds_changed_at_the_end": {"broken": {"As–Se": 12, "Se–Se": 1}, "made": {"As–As": 2, "As–Se": 11, "Se–Se": 2}}, "lasting_change_in_the_film_eV": 1.44}}, "cell 2": {"search": "338 pulls (143 of them drawing together atoms of the film that had lost a bond) and 16 bands met 354 sites and 10 converged saddles, in 23,170 force calls, of which the last 7,790 gained little or nothing.", "barrier_eV": {"r²SCAN": 2.95, "r²SCAN+rVV10": 2.91, "PBEsol": 2.15, "HSE06": 2.9, "DD-PBE0": 2.78}, "r²SCAN": {"lowest_site": {"film's_bonds_changed": {"broken": {"As–Se": 4, "Se–Se": 1}, "made": {"As–Se": 2}}, "neighbours_Å": "Se 2.24, Se 2.46, Se 2.50, Se 2.51, As 2.59, As 2.72", "guest's_Bader_charge_e": 1.34, "cell's_moment_μB": 0, "film's_strain_energy_eV": 4.52, "atoms_within_3.6_Å_of_the_guest_xyz": "Se 0.23 -1.01 -1.99; Se -0.79 2.32 -0.06; Se -1.47 -1.19 1.63; Se 1.92 -0.84 1.39; As 2.35 1.09 0.08; As -2.57 0.83 -0.33"}, "highest_top": {"distance_from_the_lowest_site_Å": 7.5, "film's_bonds_changed_since_then": {"broken": {"As–Se": 9}, "made": {"As–Se": 10}}, "neighbours_Å": "Se 2.33, Se 2.40, Se 2.40, As 2.56, Se 2.87, As 3.09, Se 3.16", "guest's_Bader_charge_e": 1.2, "cell's_moment_μB": 0, "highest_filled_level": {"over_the_film's_valence_edge_eV": 0.74, "share_on_the_guest": 0.28}, "film's_strain_energy_eV": 3.81, "atoms_within_3.6_Å_of_the_guest_xyz": "Se 2.06 -0.89 0.62; Se -1.41 -1.63 1.05; Se 0.04 1.93 1.43; As 0.65 -0.29 -2.46; Se 0.49 2.04 -1.96; As 0.61 -2.97 0.56; Se -1.74 -0.56 -2.57; Se -3.49 0.79 0.13"}, "hops": [{"top_eV": 2.44, "top_is": "the highest point of a pull or a band, as no saddle converged", "neighbours_at_the_top_Å": "Se 2.33, Se 2.37, Se 2.41, Se 2.51, As 2.58", "next_site_eV": 0.35, "neighbours_there_Å": "Se 2.30, Se 2.40, Se 2.45, As 2.57, Se 2.62, As 2.65", "guest_moves_Å": 0.2, "film's_largest_move_Å": 2.4, "lesser_sites_passed": 3}, {"top_eV": 2.25, "top_is": "the highest point of a pull or a band, as no saddle converged", "neighbours_at_the_top_Å": "Se 2.29, Se 2.51, Se 2.53, Se 2.60, As 2.66, As 3.01", "next_site_eV": 0.81, "neighbours_there_Å": "Se 2.27, Se 2.46, Se 2.54, Se 2.55, Se 2.62, Se 2.86", "guest_moves_Å": 2.3, "film's_largest_move_Å": 1.9, "lesser_sites_passed": 5}, {"top_eV": 2.1, "top_is": "the highest point of a pull or a band, as no saddle converged", "neighbours_at_the_top_Å": "Se 2.37, Se 2.40, Se 2.54, Se 2.69, Se 2.78, Se 2.94, As 2.97", "next_site_eV": 0.53, "neighbours_there_Å": "Se 2.25, As 2.44, Se 2.50, Se 2.51, Se 2.77, Se 2.82", "guest_moves_Å": 1.9, "film's_largest_move_Å": 1.1}, {"top_eV": 2.92, "top_is": "the highest point of a pull or a band, as no saddle converged", "neighbours_at_the_top_Å": "Se 2.40, Se 2.40, Se 2.48, As 2.52, As 2.59", "next_site_eV": 1.32, "neighbours_there_Å": "Se 2.36, Se 2.44, As 2.56, Se 2.57, Se 2.59, As 2.68, Se 3.19", "guest_moves_Å": 2.6, "film's_largest_move_Å": 2.2, "lesser_sites_passed": 3}, {"top_eV": 2.95, "top_is": "the highest point of a pull or a band, as no saddle converged", "neighbours_at_the_top_Å": "Se 2.33, Se 2.40, Se 2.40, As 2.56, Se 2.87, As 3.09, Se 3.16", "next_site_eV": 1.28, "neighbours_there_Å": "Se 2.26, Se 2.48, Se 2.50, As 2.60, As 2.60, Se 2.62", "guest_moves_Å": 1.7, "film's_largest_move_Å": 1.3, "lesser_sites_passed": 1}, {"top_eV": 2.76, "top_is": "the highest point of a pull or a band, as no saddle converged", "neighbours_at_the_top_Å": "Se 2.37, Se 2.49, Se 2.53, As 2.54, Se 2.60, Se 2.67, As 3.10", "next_site_eV": 1.89, "neighbours_there_Å": "Se 2.44, Se 2.46, Se 2.48, As 2.60, Se 2.65, As 2.72, Se 2.82", "guest_moves_Å": 2.8, "film's_largest_move_Å": 3.6, "lesser_sites_passed": 2}], "film's_bonds_changed_at_the_end": {"broken": {"As–Se": 11}, "made": {"As–Se": 12}}, "lasting_change_in_the_film_eV": 0.04}}}, "doubts": ["Some of these results are doubtful; see the notes after them."], "notes_on_the_results": {"doubts": ["The highest top in cell 1 is the highest point of a pull or a band, as no saddle converged, so it's rough.", "At the lowest site in cell 1, the guest binds to or undoes a flaw of the cell's own (As with 4 bonds), which may hold some of the charge, and may be rarer in a real film.", "In cell 1 the guest leaves the film damaged, so a lower way probably exists, which may be a collective one.", "In the single step over the highest top in cell 1, one of the film's atoms moves 1.4 Å, and the guest only 0.5 Å. That may be what frees the guest, or a lower chain may avoid it.", "The highest top in cell 2 is the highest point of a pull or a band, as no saddle converged, so it's rough.", "At the lowest site in cell 2, the guest binds to or undoes a flaw of the cell's own (Se with 1 bonds), which may hold some of the charge, and may be rarer in a real film."]}, "run_times": ["further relaxations at one charge, in r²SCAN at the searches' cutoff, in our DFT code, 2 runs (106 atoms): 190 to 198 s each on one H100.", "a stretch of the search for hops, in r²SCAN at the searches' cutoff, in our DFT code, 7 runs (106 atoms): 349 to 2,385 s each on one H100.", "searches for saddles and their ends with a learned potential, and not DFT, 6 runs (106 atoms): 317 to 1,093 s each on one shared H100.", "relaxations of the film with the guest taken out, in r²SCAN at the searches' cutoff, in our DFT code, 3 runs (105 atoms): 358 to 1,122 s each on 4 vCPUs (AMD EPYC 9755).", "single points in r²SCAN, with the search for lower states, in our DFT code, 9 runs (105 to 106 atoms): 184 to 6,092 s each on 8 vCPUs (AMD EPYC 9755).", "single points in r²SCAN, then r²SCAN+rVV10, then PBEsol, with the search for lower states, in our DFT code, 6 runs (106 atoms): 945 to 2,361 s each on 8 vCPUs (AMD EPYC 9755).", "single points in HSE06, then DD-PBE0, with the search for lower states, in our DFT code, 6 runs (106 atoms): 55 to 96 s each on one H100.", "bands that could complete a lower chain, in r²SCAN at the searches' cutoff, in our DFT code, 2 runs (106 atoms): 28 to 73 s each on one H100."]}